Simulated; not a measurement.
{"formula": "Ba2ZnGe3", "space_group": "P6_3/mmc", "property": "orbital make-up of the electronic states", "method": {"name": "r²SCAN, with Löwdin's projections of the states", "program": "our DFT code", "known_error": "In our tests on 61 crystals, our DFT code and VASP agreed within 0.05 eV on a centre and 1 point on a share nine times in ten, but another choice of orbitals often changes a share by 10 to 60% of itself, and typically moves a centre by 0.1 eV, or by 0.3 for an early metal's d and 0.7 for a metal's p."}, "notes": ["Our DFT code projects the states on free atoms' orbitals, made orthogonal by Löwdin's method, and our own script averages over energy, so counts and shares are approximate.", "A shell's centre is the mean energy of the middle 80% of its filled states, over all its element's atoms, and its marks are the means around their 10% and 90% points. Its count includes its share of the bonds, so a formally empty shell has one too.", "In our tests against measurement (in arXiv:1505.05245 and arXiv:2007.11150), r²SCAN put the d states of Zn and Cd 1.6 to 3.2 eV too high.", "Energies are from the Fermi level, and states are counted down to −17 eV. A shell may have gaps between its marks, so its centre is a mean and needn't be a level. Weight in a distant band can pull a mark far out, and the centre too.", "Densities of states are of both spins, and are converged to about 5%, except beside narrow peaks and in dips. Those at the Fermi level are averaged over about 0.1 eV, so beside a steep edge they take in its tail.", "The rest of the states lies in shells that aren't named, such as most elements' outer s, or in no orbital, as between the atoms. Most metals' empty p shells aren't projected on, so their neighbours' counts and shares take in part of that weight.", "The empty d shell of Ba is projected on for the shares, and not for the counts.", "The d shell of Ba is wide enough to take in part of the neighbours' states, so its weight at the Fermi level can be too high.", "These states are calculated without spin–orbit coupling, which would split Ba 5p."], "values": {"filled_shells": {"Ba 5p": {"electrons_per_atom": 6.0, "centre_eV": -13.93, "lower_mark_eV": -14.2, "upper_mark_eV": -13.3}, "Zn 3d": {"electrons_per_atom": 10.0, "centre_eV": -7.44, "lower_mark_eV": -7.7, "upper_mark_eV": -7.1}, "Ge 4s": {"electrons_per_atom": 1.6, "centre_eV": -8.43, "lower_mark_eV": -10.7, "upper_mark_eV": -4.5}, "Ge 4p": {"electrons_per_atom": 3.5, "centre_eV": -2.47, "lower_mark_eV": -7.0, "upper_mark_eV": -0.8}}, "states_at_the_fermi_level_per_eV_per_atom": 0.15, "mean_states_per_eV_per_atom_in_ranges_from_the_fermi_level": {"−1.5 to 0 eV": 0.41, "−0.3 to 0 eV": 0.11, "0 to 0.3 eV": 0.25, "0 to 1.5 eV": 0.45}, "shares_at_the_fermi_level_percent": {"Ge 4p": 46, "Ba 5d": 40, "Ge 4s": 6, "Zn 3d": 1, "the rest": 8}, "states_at_the_fermi_level_per_eV_per_atom_of_its_element": {"Ba 5d": 0.18, "Zn 3d": 0.008, "Ge 4s": 0.018, "Ge 4p": 0.14}}, "structure": {"cell": {"a": 4.36, "c": 20.239}, "sites": [["Ba", "4e", 0, 0, 0.1286], ["Zn", "2c", "1/3", "2/3", 0.25], ["Ge", "2d", "1/3", "2/3", 0.75], ["Ge", "4f", "1/3", "2/3", 0.0222]], "relaxed_in": "r²SCAN", "starting_structure": "a calculated one, made by putting other elements into a structure from the Materials Project or the Crystallography Open Database and relaxing it with the learned potential PET-OMat"}, "ground_state": {"method": "r²SCAN", "program": "our DFT code", "energy_above_hull_meV_per_atom": 18, "magnetic_order": "none"}, "notes_on_the_results": {"notes": ["Within 1.5 eV of the Fermi level the density of states, per eV and atom and averaged over about 0.1 eV, is highest (0.97) at −0.85 eV. It stays above half of that from −1.08 to −0.73 eV. Within 1.5 eV of the Fermi level it is lowest (0.098) at −0.10 eV."]}, "run_times": {"this_property": ["Our DFT code, r²SCAN single point with density of states, 2 runs (12 atoms, 300 k-points, 1,156-point k-mesh for the density of states): 27 to 31 s each on 16 vCPUs (AMD EPYC).", "Of these, the runs added for the analysis of the shells (methods run: r²SCAN) used 7.2 vCPU-minutes.", "Of these, the runs added for the analysis of the Fermi level (methods run: r²SCAN) used 8.3 vCPU-minutes.", "A calculation may also rest on runs that weren't added for it."]}}